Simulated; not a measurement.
{"material": "amorphous SiO₂/largely crystalline HfO₂ with an oxide layer of 50% B and 50% Dy", "family": "dipole layers between amorphous silica and largely crystalline hafnia", "design": {"dopant": "B", "codopant": "Dy", "share": 50}, "added_cations_1e14_per_cm2": {"B": 3.63, "Dy": 3.63}, "method": "Learned potentials made this structure. NEP89 quenched the two films, and PET-MAD relaxed them, and then, with every mass set to 25 u, melted the middle of the stack at 5000 K, held it at 3200 K for 4.5 ps, cooled it to 1400 K in 9 ps and then to 100 K, and relaxed it. r²SCAN in our DFT code at 500 eV (PAW, Γ point, dipole correction) then relaxed it for up to 12 steps, towards 0.12 eV/Å. Atoms tagged 0 stayed where the potentials put them, and those tagged 2 moved as one body. The undoped stacks' and crystalline oxides' values were calculated beforehand in our DFT code, with the same PAW files. A threshold shift is the vacuum step of a blank, which is the same stack with a layer of HfO₂, less this stack's. The learned potential is poor for open 4f shells, so it melted Y in place of Dy, and only the DFT relaxation tells the two apart. There Dy is trivalent, with its 4f electrons held in the core, so their levels are left out of the gap.", "check_against_measurements": "This method missed its check: for six elements, differences between mean shifts were 0.32 V off, where 0.25 was allowed and predicting no change gives 0.44. That supports a large change's direction, and not its size. The other quantities are unchecked. No measured shift was compared for B. Measured with Dy alone, in other stacks: about −0.25 V from a 1 nm cap, of which an unknown share reached the interface (Van Elshocht et al., Journal of Vacuum Science and Technology B 27, 209, 2009).", "limits": "There is no silicon channel, gate metal or fixed charge, and the layer was put at the interface by hand. The potentials have no explicit long-range electrostatics. PET-MAD's energies favour large dipoles more than r²SCAN's do, so it probably exaggerates differences between layers. The slab's free faces can set its gap. The melt's height is fixed by an assumed volume for each oxide, which the added thickness mostly repeats.", "note": "This is one small glass. Its step scatters from glass to glass by 0.6 to 1.2 V, depending on the layer, so only the mean of many is a prediction. A state's shares are as our DFT code divides it among the atoms, and another division would give other shares.", "caution": "Some of these results are doubtful; see the notes after them.", "zero_of_the_shifts": "The blank only adds HfO₂ to HfO₂, which should shift nothing, yet its vacuum step lies 0.26 ± 0.05 V from that of the stack with no layer, for an unknown cause. So the zero of these shifts is unsure by about that much, and those from the blank were mostly more negative than the measured ones.", "threshold_shift_of_all_cells_V": {"mean": -0.361, "standard_error": 0.077, "cells": 128, "mean_from_the_stack_with_no_layer": -0.097}, "r2SCAN": {"vacuum_step_hafnia_less_silica_eV": -1.571, "slab_gap_eV": 4.048, "highest_filled_state_shares": {"O": 0.95, "Si": 0.02, "Hf": 0.01, "Dy": 0.02, "B": 0.0}, "lowest_empty_state_shares": {"O": 0.39, "Si": 0.0, "Hf": 0.61, "Dy": 0.0, "B": 0.0}, "threshold_shift_V": 0.012, "largest_force_left_eV_per_angstrom": 0.118, "dopants": {"B": {"effective_coordination_number": 2.24, "oxygen_bond_angstrom": 1.29, "share_of_its_oxygens_on_Si": 0.22, "share_of_its_oxygens_on_Hf": 0.33}, "Dy": {"effective_coordination_number": 5.02, "oxygen_bond_angstrom": 2.232, "share_of_its_oxygens_on_Si": 0.45, "share_of_its_oxygens_on_Hf": 0.4}}, "Si_O_Si_bridges": 43, "oxygens_on_one_Si": 10, "O_O_bonds": 0}, "structure_from_the_learned_potentials": {"cell_angstrom": [10.5, 10.5, 29.0], "elements": "O O Si O O O O Si Si O O Si O O O Si O O Si Si Si O O Si O O O Si O O Si Si O O O O O Si Si O O O Si Si O O Si O O Si O O O O O O O O O Si O Si Si O O O O Si Si O O Si O Hf O Hf O Hf Hf O O Hf Hf O O O O Hf O O O O O O O Hf O Hf O Hf O Hf O O Hf O O Hf O O O Hf O Hf O O O O O Hf O O O Hf O O O O Hf Hf O Hf Hf Hf O O O Hf O O O O O Hf O O O Dy O B O O B O O O B O O Dy Dy Dy O B", "tags": "01110100010100111001001000001100110001001010111011101010000110101111011111221112112122221122211211111212211122222222111112111212122112122221122211111111111111111111", "positions_angstrom": [[2.293, 9.936, 7.206], [7.8, 0.578, 10.137], [4.275, 5.788, 11.688], [2.931, 5.492, 10.78], [10.026, 10.475, 7.411], [8.86, 4.695, 11.375], [7.614, 9.796, 6.102], [3.198, 8.731, 6.611], [0.568, 2.601, 8.679], [4.386, 1.783, 12.581], [9.346, 1.275, 5.314], [4.079, 0.344, 11.883], [1.461, 1.271, 8.686], [9.196, 4.045, 5.445], [4.444, 4.456, 12.639], [6.47, 6.718, 9.728], [6.582, 6.728, 13.636], [6.15, 9.936, 8.258], [1.002, 10.329, 8.105], [7.855, 3.628, 12.126], [3.392, 6.002, 7.487], [3.493, 7.612, 7.764], [7.506, 4.176, 13.598], [0.441, 7.893, 5.811], [5.853, 1.203, 6.296], [0.282, 7.858, 7.452], [1.754, 5.787, 7.554], [6.083, 5.442, 6.753], [8.087, 6.678, 10.023], [5.196, 0.253, 10.661], [0.398, 6.431, 8.263], [9.341, 2.633, 6.234], [5.588, 5.725, 10.704], [3.912, 3.085, 10.443], [2.081, 8.043, 5.539], [0.166, 2.857, 7.137], [4.703, 9.292, 6.129], [3.01, 4.229, 9.745], [6.062, 10.117, 6.641], [10.09, 9.16, 5.23], [4.116, 7.145, 12.499], [6.029, 2.026, 8.757], [4.373, 5.18, 16.168], [9.2, 10.286, 6.006], [1.011, 9.425, 9.486], [1.516, 3.73, 9.352], [1.123, 9.956, 11.017], [9.614, 5.577, 7.667], [10.288, 0.354, 11.267], [4.841, 3.121, 11.792], [9.755, 2.347, 9.608], [6.267, 6.156, 8.196], [5.93, 4.923, 15.615], [4.55, 5.86, 6.286], [2.54, 0.206, 11.335], [10.116, 6.56, 5.299], [7.469, 5.895, 5.98], [5.995, 3.833, 6.757], [8.076, 2.392, 7.214], [6.289, 0.551, 9.475], [4.369, 9.692, 12.994], [9.087, 5.544, 6.09], [9.114, 1.36, 10.739], [3.85, 4.76, 8.457], [1.11, 8.713, 12.094], [3.646, 6.463, 15.568], [6.09, 8.157, 10.302], [9.356, 6.148, 10.841], [6.465, 2.39, 7.239], [6.431, 3.185, 11.446], [0.175, 6.317, 9.854], [7.122, 5.507, 14.506], [10.037, 1.875, 20.114], [8.352, 0.627, 19.692], [4.692, 0.528, 21.761], [8.184, 1.79, 23.34], [1.162, 9.538, 18.225], [1.115, 5.873, 19.519], [3.192, 3.521, 18.326], [6.43, 2.941, 23.769], [6.41, 4.77, 19.974], [6.503, 8.746, 18.338], [9.93, 4.376, 22.237], [6.414, 10.223, 19.988], [4.691, 5.778, 21.755], [9.937, 0.5, 23.714], [1.18, 0.534, 21.756], [4.686, 7.038, 23.337], [1.206, 4.12, 18.299], [9.918, 7.061, 19.913], [9.94, 8.191, 23.767], [8.187, 8.506, 21.954], [4.689, 8.505, 21.948], [6.427, 7.37, 19.946], [8.474, 4.623, 18.03], [4.685, 1.79, 23.34], [8.293, 9.832, 18.204], [4.765, 6.211, 19.616], [0.623, 4.123, 15.378], [8.131, 5.952, 19.6], [8.428, 5.867, 15.348], [1.182, 1.791, 23.338], [2.8, 7.145, 19.414], [1.181, 3.258, 21.947], [1.183, 7.041, 23.334], [2.923, 9.878, 20.071], [0.228, 1.31, 17.729], [0.712, 10.384, 16.248], [6.44, 0.5, 23.711], [4.684, 3.252, 21.945], [2.933, 5.748, 23.699], [9.937, 9.628, 22.24], [8.18, 5.784, 21.756], [2.932, 4.371, 22.234], [8.181, 3.257, 21.949], [1.175, 5.781, 21.754], [4.72, 5.086, 17.863], [3.093, 4.673, 20.023], [8.036, 7.342, 18.049], [9.819, 8.378, 18.34], [4.831, 7.609, 17.983], [2.934, 8.188, 23.765], [2.654, 1.797, 19.268], [4.492, 0.788, 19.67], [9.901, 4.563, 20.125], [6.435, 5.749, 23.713], [6.422, 9.617, 16.292], [6.434, 8.19, 23.77], [3.112, 8.728, 18.08], [6.44, 9.624, 22.242], [8.192, 0.533, 21.758], [1.071, 0.574, 19.602], [9.857, 3.186, 18.58], [6.433, 4.375, 22.239], [4.592, 10.098, 18.12], [9.932, 2.942, 23.767], [2.934, 0.499, 23.707], [8.186, 7.038, 23.341], [2.933, 2.94, 23.765], [2.484, 9.306, 16.079], [9.939, 9.78, 20.107], [1.186, 8.508, 21.943], [9.93, 5.75, 23.709], [2.937, 9.624, 22.24], [1.463, 1.74, 15.355], [8.7, 2.234, 12.047], [8.01, 2.164, 18.537], [6.577, 3.505, 17.605], [9.832, 7.04, 12.133], [8.887, 10.165, 13.951], [0.632, 6.743, 17.748], [3.482, 3.817, 16.303], [1.112, 2.961, 15.355], [7.928, 9.686, 13.296], [4.991, 2.491, 18.763], [6.437, 1.641, 16.234], [0.442, 7.646, 12.679], [9.865, 0.15, 14.596], [0.965, 7.256, 13.886], [6.174, 8.436, 12.422], [3.085, 8.066, 14.192], [10.407, 6.343, 15.695], [10.128, 8.682, 16.322], [6.422, 0.385, 16.24]]}, "structure_after_r2SCAN": {"cell_angstrom": [10.5, 10.5, 29.0], "elements": "O O Si O O O O Si Si O O Si O O O Si O O Si Si Si O O Si O O O Si O O Si Si O O O O O Si Si O O O Si Si O O Si O O Si O O O O O O O O O Si O Si Si O O O O Si Si O O Si O Hf O Hf O Hf Hf O O Hf Hf O O O O Hf O O O O O O O Hf O Hf O Hf O Hf O O Hf O O Hf O O O Hf O Hf O O O O O Hf O O O Hf O O O O Hf Hf O Hf Hf Hf O O O Hf O O O O O Hf O O O Dy O B O O B O O O B O O Dy Dy Dy O B", "tags": "01110100010100111001001000001100110001001010111011101010000110101111011111221112112122221122211211111212211122222222111112111212122112122221122211111111111111111111", "positions_angstrom": [[2.293, 9.936, 7.206], [7.806, 0.571, 10.105], [4.285, 5.83, 11.63], [2.92, 5.499, 10.766], [10.026, 10.475, 7.411], [8.888, 4.735, 11.361], [7.614, 9.796, 6.102], [3.198, 8.731, 6.611], [0.568, 2.601, 8.679], [4.418, 1.84, 12.562], [9.346, 1.275, 5.314], [4.069, 0.428, 11.839], [1.461, 1.271, 8.686], [9.196, 4.045, 5.445], [4.476, 4.518, 12.606], [6.466, 6.733, 9.697], [6.638, 6.709, 13.233], [6.15, 9.936, 8.258], [1.002, 10.329, 8.105], [7.878, 3.645, 12.066], [3.392, 6.002, 7.487], [3.493, 7.612, 7.764], [7.539, 4.158, 13.55], [0.441, 7.893, 5.811], [5.853, 1.203, 6.296], [0.282, 7.858, 7.452], [1.754, 5.787, 7.554], [6.083, 5.442, 6.753], [8.078, 6.683, 9.958], [5.202, 0.272, 10.645], [0.398, 6.431, 8.263], [9.341, 2.633, 6.234], [5.569, 5.733, 10.632], [3.918, 3.104, 10.437], [2.081, 8.043, 5.539], [0.166, 2.857, 7.137], [4.703, 9.292, 6.129], [3.002, 4.235, 9.74], [6.062, 10.117, 6.641], [10.09, 9.16, 5.23], [4.123, 7.226, 12.359], [6.029, 2.026, 8.757], [4.31, 5.328, 15.801], [9.2, 10.286, 6.006], [1.029, 9.42, 9.477], [1.514, 3.726, 9.354], [1.138, 10.017, 10.978], [9.614, 5.577, 7.667], [10.282, 0.368, 11.226], [4.866, 3.176, 11.768], [9.741, 2.358, 9.58], [6.267, 6.156, 8.196], [5.886, 5.096, 15.316], [4.55, 5.86, 6.286], [2.527, 0.307, 11.291], [10.116, 6.56, 5.299], [7.469, 5.895, 5.98], [5.995, 3.833, 6.757], [8.076, 2.392, 7.214], [6.294, 0.555, 9.458], [4.325, 9.76, 12.922], [9.087, 5.544, 6.09], [9.106, 1.365, 10.698], [3.85, 4.76, 8.457], [1.152, 8.782, 12.076], [3.576, 6.619, 15.255], [6.076, 8.186, 10.21], [9.334, 6.188, 10.794], [6.465, 2.39, 7.239], [6.447, 3.229, 11.389], [0.182, 6.312, 9.846], [7.126, 5.595, 14.249], [9.973, 2.078, 19.688], [8.285, 0.825, 19.257], [4.629, 0.745, 21.33], [8.121, 2.006, 22.909], [1.094, 9.762, 17.828], [1.078, 6.071, 19.126], [3.121, 3.699, 17.927], [6.367, 3.158, 23.338], [6.362, 4.949, 19.545], [6.448, 8.923, 17.914], [9.867, 4.592, 21.807], [6.353, 10.408, 19.557], [4.628, 5.994, 21.325], [9.874, 0.716, 23.283], [1.117, 0.75, 21.326], [4.623, 7.254, 22.906], [1.147, 4.353, 17.867], [9.864, 7.255, 19.486], [9.876, 8.407, 23.336], [8.124, 8.722, 21.523], [4.626, 8.721, 21.518], [6.384, 7.554, 19.52], [8.437, 4.822, 17.6], [4.622, 2.006, 22.909], [8.227, 10.04, 17.762], [4.708, 6.407, 19.206], [0.463, 4.15, 15.053], [8.08, 6.145, 19.169], [8.385, 6.066, 15.09], [1.118, 2.007, 22.908], [2.764, 7.343, 19.073], [1.118, 3.474, 21.516], [1.12, 7.257, 22.903], [2.86, 10.076, 19.648], [0.201, 1.543, 17.307], [0.668, 10.559, 15.866], [6.377, 0.716, 23.281], [4.62, 3.468, 21.514], [2.87, 5.965, 23.268], [9.874, 9.844, 21.81], [8.116, 6.0, 21.326], [2.869, 4.587, 21.804], [8.118, 3.473, 21.518], [1.112, 5.998, 21.323], [4.629, 5.255, 17.486], [3.02, 4.862, 19.615], [7.995, 7.541, 17.633], [9.764, 8.585, 17.927], [4.767, 7.795, 17.593], [2.871, 8.404, 23.334], [2.598, 1.996, 18.878], [4.433, 0.966, 19.231], [9.845, 4.761, 19.702], [6.371, 5.965, 23.282], [6.336, 9.773, 15.858], [6.371, 8.406, 23.34], [3.033, 8.902, 17.705], [6.376, 9.84, 21.812], [8.129, 0.749, 21.328], [1.009, 0.791, 19.189], [9.806, 3.386, 18.152], [6.369, 4.591, 21.809], [4.515, 10.285, 17.686], [9.868, 3.158, 23.336], [2.871, 0.715, 23.276], [8.122, 7.254, 22.91], [2.87, 3.156, 23.334], [2.425, 9.471, 15.723], [9.868, 9.988, 19.677], [1.123, 8.724, 21.512], [9.867, 5.966, 23.278], [2.874, 9.84, 21.809], [1.473, 1.838, 14.887], [8.705, 2.247, 11.999], [7.966, 2.362, 18.106], [6.51, 3.673, 17.207], [9.764, 7.209, 11.998], [8.782, 10.362, 13.713], [0.684, 7.009, 17.38], [3.43, 3.958, 15.906], [1.022, 3.023, 14.943], [7.834, 9.837, 13.084], [4.931, 2.675, 18.354], [6.346, 1.802, 15.837], [0.414, 7.689, 12.549], [9.75, 0.41, 14.319], [0.949, 7.173, 13.684], [6.121, 8.534, 12.293], [2.957, 8.205, 13.916], [10.39, 6.358, 15.438], [10.096, 8.853, 15.92], [6.32, 0.546, 15.817]]}, "notes_on_the_results": {"known_limit": "Where our DFT code holds a lanthanide's 4f shell in the core, it uses pslibrary's PAW files with an added f projector. That projector was set by agreement with VASP, so a repeat in VASP isn't wholly independent. "}, "run_times": ["melt and quench of 2 cells with the learned potential PET-MAD, 64 runs (164 atoms): 2,063 to 5,415 s each on 4 vCPUs (AMD EPYC, Intel Xeon).", "r²SCAN relaxation in our DFT code, 128 runs (164 atoms): 121 to 945 s each on 16 vCPUs (AMD EPYC, Intel Xeon).", "HSE06 single point in our DFT code, 4 runs (164 atoms): 488 to 1,310 s each on 16 vCPUs (AMD EPYC, Intel Xeon)."]}